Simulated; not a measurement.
{"formula": "CsSrYBr6", "space_group": "P-31c", "property": "orbital make-up of the electronic states", "method": {"name": "r²SCAN+rVV10, with Löwdin's projections of the states", "program": "our DFT code", "known_error": "In our tests on 61 crystals, our DFT code and VASP agreed within 0.05 eV on a centre and 1 point on a share nine times in ten, but another choice of orbitals often changes a share by 10 to 60% of itself, and typically moves a centre by 0.1 eV, or by 0.3 for an early metal's d and 0.7 for a metal's p."}, "notes": ["Our DFT code projects the states on free atoms' orbitals, made orthogonal by Löwdin's method, and our own script averages over energy, so counts and shares are approximate.", "A shell's centre is the mean energy of the middle 80% of its filled states, over all its element's atoms, and its marks are the means around their 10% and 90% points. Its count includes its share of the bonds, so a formally empty shell has one too.", "Energies are from the valence-band top, and states are counted down to −17 eV. A shell may have gaps between its marks, so its centre is a mean and needn't be a level. Weight in a distant band can pull a mark far out, and the centre too.", "The shares of the highest filled and the lowest empty state are means over any states that are degenerate with them. Those within 0.3 eV can differ, since a flatter band nearby can outweigh that state.", "The rest of the states lies in shells that aren't named, such as most elements' outer s, or in no orbital, as between the atoms. Most metals' empty p shells aren't projected on, so their neighbours' counts and shares take in part of that weight.", "The empty d shell of Sr is projected on for the shares, and not for the counts.", "The empty d shell of Cs isn't projected on, so the other atoms' shares take in part of that weight.", "The d shells of Sr and Y are wide enough to take in part of the neighbours' states, so their weight in the filled states can be too high.", "These states are calculated without spin–orbit coupling, which would split Br 4p and Cs 5p.", "The remaining notes are on the crystal's structure and ground state.", "The gap of a halide in r²SCAN+rVV10 is typically 25 to 35% too narrow, by our tests."], "values": {"filled_shells": {"Cs 5p": {"electrons_per_atom": 6.0, "centre_eV": -6.09, "lower_mark_eV": -6.1, "upper_mark_eV": -6.0}, "Y 4d": {"electrons_per_atom": 1.7, "centre_eV": null, "lower_mark_eV": null, "upper_mark_eV": -0.9}, "Br 4p": {"electrons_per_atom": 5.6, "centre_eV": -0.82, "lower_mark_eV": -1.6, "upper_mark_eV": -0.1}}, "shares_within_0.3_eV_of_the_valence_band_top_percent": {"Br 4p": 97, "Sr 4d": 1, "the rest": 1}, "shares_within_0.3_eV_of_the_conduction_band_bottom_percent": {"Y 4d": 80, "Br 4p": 10, "Sr 4d": 3, "the rest": 7}, "shares_of_the_highest_filled_state_percent": {"Br 4p": 99, "the rest": 1}, "shares_of_the_lowest_empty_state_percent": {"Y 4d": 78, "Br 4p": 9, "Sr 4d": 5, "the rest": 8}}, "structure": {"cell": {"a": 7.69, "c": 14.588}, "sites": [["Cs", "2b", 0, 0, 0], ["Sr", "2c", "1/3", "2/3", 0.25], ["Y", "2d", "2/3", "1/3", 0.25], ["Br", "12i", 0.0227, 0.3943, 0.6361]], "relaxed_in": "r²SCAN+rVV10", "starting_structure": "a calculated one from the Alexandria database"}, "ground_state": {"method": "r²SCAN+rVV10", "program": "our DFT code", "energy_above_hull_meV_per_atom": 51, "magnetic_order": "none"}, "notes_on_the_results": {"notes": ["Part of Y 4d lies far down, among the s bands, which pull its lower mark down to −12.4 eV, and can pull its centre too, which comes out at −2.37 eV, so neither is given as a value.", "The highest energy at which Cs 5p holds most of the states is −6.02 eV, and the next band begins 3.85 eV above that."]}, "run_times": {"this_property": ["Our DFT code, r²SCAN+rVV10 single point with density of states, 2 runs (18 atoms, 48 k-points, 324-point k-mesh for the density of states): 46 to 63 s each on 16 vCPUs (Intel Xeon).", "Of these, the runs added for the analysis of the shells (methods run: r²SCAN+rVV10) used 17 vCPU-minutes.", "Of these, the runs added for the analysis of the band edges (methods run: r²SCAN+rVV10) used 12 vCPU-minutes.", "A calculation may also rest on runs that weren't added for it."]}}